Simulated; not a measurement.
{"formula": "Pd3AuGa4", "space_group": "R3", "property": "Mössbauer parameters", "of": {"nucleus": "197Au"}, "method": {"name": "r²SCAN", "program": "dft", "known_error": "Those of linear gold(I) were 11 to 38% too small, and those of square-planar gold(III) up to 1.9 mm/s off, most of all where the measured one is near zero."}, "notes": ["Spin–orbit coupling is left out, which can move the gradients at and beside Au. In our tests it moved some heavy elements' by next to nothing, and Bi's in Bi₂Se₃ by over half."], "values": {"sites": {"Au": {"isomer_shift_mm_per_s": null, "quadrupole_splitting_mm_per_s": 0.11, "Vzz_1e21_V_per_m2": 1.06, "asymmetry": 0, "Vzz_axis": "along c (towards a neighbouring Ga)"}}}, "structure": {"cell": {"a": 7.001, "c": 8.603}, "sites": [["Pd", "9b", 0.0242, 0.7581, 0], ["Au", "3a", 0, 0, 0.5231], ["Ga", "3a", 0, 0, 0.2167], ["Ga", "9b", 0.1017, 0.4009, 0.4412]], "relaxed_in": "r²SCAN", "starting_structure": "a calculated one, made by putting other elements into a structure from the Materials Project or the Crystallography Open Database and relaxing it with the learned potential PET-OMat"}, "ground_state": {"method": "r²SCAN", "program": "dft", "energy_above_hull_meV_per_atom": 17, "magnetic_order": "none"}, "notes_on_the_results": {"notes": ["The parameters are for atoms at rest. Velocities are for the γ ray of 77.3 keV. The splitting has the sign of eQVzz, for the ground level's tabulated quadrupole moment Q of +547 mb (Stone, IAEA, INDC(NDS)-0833, 2021).", "At Au the isomer shift comes out as +1.42 mm/s.", "By Löwdin's projections in the DFT code, Au's d orbitals hold 9.56 electrons, and dxy + dx²−y² − (dxz + dyz)/2 − dz² is +0.02, with z along the axis of Vzz. These counts move charge from anions to cations, so they compare only between sites with like neighbours, and to about 0.03 electron. A positive imbalance makes Vzz more positive, but uneven p orbitals, which aren't counted, often outweigh it.", "The isomer shift is against a source in Pt, from the density at the nucleus by a straight line that is fitted to the measured shifts of 12 sites. It misses those by nearly a fifth of their range, so the shift isn't given as a value."]}, "run_times": {"this_property": ["r²SCAN single point with electric field gradients (8 atoms, 3,456 k-points): 63 s on 16 vCPUs (Intel Xeon).", "r²SCAN single point with electric field gradients on a coarser k-mesh as a check (8 atoms, 1,458 k-points): 33 s on 4 vCPUs (Intel Xeon).", "r²SCAN single point (8 atoms, 686 k-points): 50 s on 4 vCPUs (AMD EPYC).", "Together these used 22 vCPU-minutes."]}}